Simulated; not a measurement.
{"material": "amorphous Sm₀.₆Ga₀.₄O₁.₅ on 4H-SiC", "family": "amorphous insulators on GaN and silicon carbide", "design": {"channel": "4H-SiC", "host": "Sm", "guest": "Ga", "share": 0.4, "nitrogen": 0}, "what": "band alignment of amorphous Sm₀.₆Ga₀.₄O₁.₅ on 4H-SiC(0001)", "method": "The line-up is the mean of 10 stacks in r²SCAN, and the insulator's edges are the median of 6 vibrating cells in dielectric-dependent PBE0. All were quenched with the learned potential PET-MAD. The channel's edges are HSE06's, with spin–orbit coupling. The code is our DFT code, but for the channel's lattice and spin–orbit shift and the permittivity, which are VASP's. The interfaces are abrupt, with no interlayer. A stack has a gap if r²SCAN gives it over 0.3 eV at its one k-point. The others are averaged in, and the barriers are unsound if they are the majority. The optical permittivity is from r²SCAN in VASP.", "check_against_measurements": {"summary": "Barriers for holes were compared with 18 photoemission values from three groups, mostly of simple oxides on GaN. A change of insulator within one group's values was 0.63 eV off, against 1.03 eV for predicting no change, but among the metal oxides alone it was hardly better than predicting no change. Barriers for electrons failed the same check (1.6 eV off, no better than no change), and oxynitrides, the interface's own dipole and the other properties are unchecked.", "properties": {"barrier for holes": {"bar": "missed, with an error in a change of 0.63 eV, where 0.5 was allowed and predicting no change gives 1.03", "least_change_taken_as_resolved": "0.65 eV"}}, "failed": {"barrier for electrons": "an error in a change of 1.63 eV, against a bar of 0.50 and 1.60 for predicting no change"}}, "known_limit": "Against 12 measured cases on GaN and SiC, ten of this method's conduction edges were within about 0.8 eV, as often high as low. MgO's was about 3 eV too low, and that of an oxide of Al and Ti 1.5 eV too high. So a change in the barrier for electrons between insulators was no better than predicting none. Where our DFT code holds a lanthanide's 4f shell in the core, it uses pslibrary's PAW files with an added f projector. That projector was set by agreement with VASP, so a repeat in VASP isn't wholly independent.", "caveats": ["The learned potential treated Sm as Y. DFT has Sm with its 4f shell in the core, so the edges leave out any 4f levels.", "By our own rule, a cell is partly crystallised if its cations' strongest Bragg peak is over half a perfect crystal's. Glassy ones have 0.15 to 0.4 of it, and some lie between.", "The hybrid's gaps of these glasses can miss those of real films by about 2 eV either way. Silica's is 9.9 eV against a measured 8.9 (Afanas'ev and Stesmans, 2000), and MgO's barriers on GaN are 2.3 eV for holes and 0.1 for electrons, against a measured 1.2 and 2.8 (Supardan and colleagues, 2019)."], "percent_of_stacks_with_a_gap": 90.0, "channel_gap_ev": 3.137, "values": {"electron_barrier_ev": -0.305, "hole_barrier_ev": 2.474, "insulator_gap_ev": 5.305, "density_g_cm3": 6.316, "optical_permittivity": 3.678}, "standard_errors_of_sampling": {"electron_barrier_ev": 0.143, "hole_barrier_ev": 0.143, "insulator_gap_ev": 0.054, "density_g_cm3": 0.063, "optical_permittivity": 0.035}, "partly_crystallised_but_counted_with_the_rest": {"stacks": "0 of 10", "cells_of_the_glass": "0 of 6"}, "definitions": "The barrier for holes is the channel's valence edge less the insulator's, and that for electrons is the insulator's conduction edge less the channel's. By our own rule, the glass's valence edge passes over one filled level for every 20 anions, which in oxides usually puts it 0.2 to 0.7 eV under the highest, and with nitrogen can put it further. Its conduction edge passes over up to as many empty levels that are spread over fewer than ten atoms.", "run_times": ["r²SCAN and HSE06 on the channel's crystal in our DFT code (8 atoms): 8 s on 16 vCPUs (Intel Xeon).", "melt, quench and vibrations of the glass with PET-MAD, 6 runs (105 atoms): 1,373 to 2,282 s each on 4 vCPUs (AMD EPYC).", "r²SCAN relaxation of the glass in our DFT code, 6 runs (105 atoms): 150 to 548 s each on 16 vCPUs (AMD EPYC, Intel Xeon).", "levels of the glass in our DFT code, once with HSE06 and twice with dielectric-dependent PBE0, 6 runs (105 atoms): 307 to 929 s each on 16 vCPUs (AMD EPYC, Intel Xeon).", "melt and quench of the insulator on the channel with PET-MAD, 10 runs (280 atoms): 977 to 1,417 s each on 16 vCPUs (AMD EPYC, Intel Xeon).", "r²SCAN relaxation of the stack in our DFT code, 10 runs (376 atoms): 235 to 572 s each on 16 vCPUs (AMD EPYC, Intel Xeon)."]}